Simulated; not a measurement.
{"material": "A free film of polar orthorhombic (Pca2₁) Hf0.5Zr0.5O2 with (101) faces, 7 layers of cations thick, at its crystal's own lattice, bare", "series": ["A free film of polar orthorhombic (Pca2₁) Hf0.5Zr0.5O2 with (101) faces, at its crystal's own lattice, bare. What changes is the thickness.", "A free film of a compound in the phase polar orthorhombic (Pca2₁) with (101) faces, 7 layers of cations thick, at its crystal's own lattice, bare. What changes is the compound.", "A free film of Hf0.5Zr0.5O2 with faces that come from the fluorite cube's {110}, 7 layers of cations thick, at its crystal's own lattice, bare. What changes is the phase and its face."], "method": "Plane-wave PAW DFT in VASP 6.6.1, with static nuclei and a 600 eV cutoff, on a neutral periodic film of Zr7Hf7O28 with 14 Å of vacuum and a dipole correction. It was cut from the crystal's r²SCAN+rVV10 structure (indexed on a cell of 5.248, 5.039 and 5.061 Å at 90.0°, 90.2° and 90.0°), with a face of 5.039 × 7.304 Å at 90.0°. Hf and Zr fill alternate planes, which cross the film. Energies are on a 2×1 k-mesh that is shifted off Γ. Levels are on a 2×2 one with Γ, which can miss a band's edge, and so are HSE06's energies, as differences from r²SCAN+rVV10's. One-shot HSE06 is HSE06's energy and levels on r²SCAN+rVV10's orbitals, without self-consistency. There is no vibrational energy, substrate or electrode. The learned potential PET-MAD, with an electrostatic term of ours, relaxed 595 arrangements of a face on 1 cut between the layers of cations, with the inside held, and then 31 whole films. It also relaxed 12 starts made from the forms that like films take at another thickness or strain, in a smaller cell or in a like compound, or from its own with Hf and Zr exchanged. With steps from PET-MAD, r²SCAN+rVV10 relaxed 4 structures, and this is the lowest that keeps the phase. The others ended +0.06, -0.09 and -0.13 eV from it. No larger cell was searched, and no other phase unless this film or a like one fell into it. Every atom was free, with no symmetry. The other functionals' values are single points on that structure and on its crystal's. By our own marks, a film keeps its phase if at most a twentieth of its middle layers' bonds break, as few are new, and as vectors they lie within 0.35 Å of the crystal's on average. A bond that moves by over 1.2 Å counts as broken.", "known_errors": ["r²SCAN+rVV10's bare surface energies, as means over Wulff shapes, against 17 measured on oxides, nearly all by calorimetry on powders: 28% off on average (our mark is 25%), and 7 are too large in size; the changes between them are 79% off (mark 50%), and 37 of 49 go the right way. This missed our marks. The measurements disagree too: monoclinic ZrO2 has 3.45 J/m² by its heat of solution (Radha et al., 2009), and 1.93 by that of adsorbing water (Drazin and Castro, 2015).", "r²SCAN+rVV10's shifts of the outer atoms, against 18 from diffraction on TiO2, Al2O3, MgO and ZnO: 64% off on average (our mark is 40%), and 12 are too large in size; 16 of 18 have the right sign. This missed our marks.", "The crystals' ionisation energies in HSE06, one-shot or self-consistent, against 9 from photoemission on oxides and GaN: 7% off on average (our mark is 10%), and 3 are too large in size; the changes between them are 71% off (mark 50%), and 24 of 27 go the right way. This missed our marks.", "A search with twice the effort, from another seed, found a lower form, by over 0.02 J/m², in 0 of 40 bare films that keep their phase. The largest gain was 0.00 J/m², or 0% of their mean surface energy.", "The records give the forms so found, but a film with no such start may have missed as much.", "In PBEsol, Quantum ESPRESSO's energies for each area differ from VASP's by 1.1% on average, in 82 of our bare films.", "On average over the 306 of our bare Hf0.5Zr0.5O2 films that had both, one-shot HSE06 differs from self-consistent HSE06 by 0.2% in the energy for each area, +0.05 eV (+0.6%) in the ionisation energy and +0.13 eV (+2.4%) in the gap."], "doubts": ["Some of these results are doubtful; see the notes after them."], "thickness_at_the_crystal's_density_nm": 1.27, "r²SCAN+rVV10_phase": "Of the 67 bonds that its middle has as cut, it has broken 1, and it has made 1 new. As vectors they lie 0.22 Å from the crystal's. The coordination there is 6.6. So it keeps its phase. It is only metastable, as another film that was found lies 0.13 eV a cell (9 meV per cation) lower in r²SCAN+rVV10, at the same lattice. Of the 67 bonds that that one's middle has as cut, it has broken 7, and it has made 5 new. As vectors they lie 0.58 Å from the crystal's. The coordination there is 6.3. So it has left its phase, as it was cut. Of the compound's crystals that we calculated, each turned and strained to fit, the nearest to its middle is tetragonal (P4₂/nmc), with the atoms a root-mean-square 0.29 Å off, and the next is polar orthorhombic (Pca2₁), at 0.38 Å. That is no close fit.", "energies": {"about": "The film's energy over that of its crystal, for the area of its two faces, so it's their mean.", "excess_energy_J_per_m2": {"r²SCAN+rVV10": 2.183, "r²SCAN": 1.929, "PBEsol": 1.81, "LDA": 2.035, "one-shot HSE06": 1.784, "HSE06": 1.777, "spread_as_percent_of_the_main_value": 19}, "the_compound's_usual_phase": "monoclinic (P2₁/c)", "the_film's_energy_over_that_phase's_crystal_meV_per_cation": {"r²SCAN+rVV10": 755.2, "r²SCAN": 687.7, "PBEsol": 649.2, "LDA": 711.3, "one-shot HSE06": 651.5, "HSE06": 649.5}, "its_own_crystal's_part_of_that_meV_per_cation": {"r²SCAN+rVV10": 38.7, "r²SCAN": 54.6, "PBEsol": 55.2, "LDA": 43.3, "one-shot HSE06": 66.1, "HSE06": 66.5}}, "r²SCAN+rVV10_stress": {"about": "The film's stress beyond its crystal's, as the mean of its two faces. It's positive where a face would shrink, and x is along the cell's first axis.", "excess_stress_N_per_m": {"xx": -3.05, "yy": 1.99, "xy": 0.03}}, "r²SCAN+rVV10_polarisation": {"the_crystal's_bound_charge_by_formal_charges": "0.87 e on each face of the cell (38 μC/cm²), positive on the bottom", "cations'_mean_shift_against_the_anions_along_x_y_and_the_normal_A": {"in_the_crystal": [0.0, -0.211, -0.197], "in_the_film's_middle": [-0.024, -0.163, -0.046]}, "about_that_shift": "The film's is the crystal's, plus the mean change in each middle cation's offset from the centre of the 8 anions that are its nearest in the unstrained crystal. ", "that_shift_in_the_middle_along_the_crystal's_as_percent_of_it": 52}, "levels_eV": {"the_top's_vacuum_over_the_bottom's": {"r²SCAN+rVV10": 1.91, "r²SCAN": 1.92, "PBEsol": 1.77, "LDA": 1.76, "HSE06": 2.03}, "about_the_edges": "Against the vacuum beside each face. The film's own edges are its last filled and first empty levels, wherever in the film they lie. The crystal's edges are those of the bulk, placed by the mean potential at the middle layers' cations, so they leave out surface states and confinement.", "the_film's_own_edges": {"r²SCAN+rVV10": {"top": {"ionisation_energy": 6.67, "electron_affinity": 3.74}, "bottom": {"ionisation_energy": 4.76, "electron_affinity": 1.83}, "gap": 2.93}, "one-shot HSE06": {"top": {"ionisation_energy": 7.44, "electron_affinity": 3.39}, "bottom": {"ionisation_energy": 5.52, "electron_affinity": 1.48}, "gap": 4.05}, "HSE06": {"top": {"ionisation_energy": 7.39, "electron_affinity": 3.6}, "bottom": {"ionisation_energy": 5.35, "electron_affinity": 1.57}, "gap": 3.79}}, "the_crystal's_edges": {"r²SCAN+rVV10": {"top": {"ionisation_energy": 7.58, "electron_affinity": 3.08}, "bottom": {"ionisation_energy": 5.67, "electron_affinity": 1.17}, "gap": 4.5}, "one-shot HSE06": {"top": {"ionisation_energy": 8.33, "electron_affinity": 2.61}, "bottom": {"ionisation_energy": 6.42, "electron_affinity": 0.69}, "gap": 5.72}, "HSE06": {"top": {"ionisation_energy": 8.34, "electron_affinity": 2.71}, "bottom": {"ionisation_energy": 6.31, "electron_affinity": 0.67}, "gap": 5.63}}}, "r²SCAN+rVV10_structure": {"about": "Coordinations are Hoppe's effective ones, with their weighted bond lengths. An anion's charge is Bader's, with its hydrogens'. A face's anions are those down to 1.2 Å under its outer layer of cations.", "space_group_within_0.05_A": "P1", "its_cut_leaves_two_like_faces": false, "the_crystal": {"coordination": 6.8, "bond_A": 2.139, "bader_charge_e": 2.67, "anions": ["4 O on 3 cations at 2.11 Å, -1.33 e", "4 O on 4 cations at 2.18 Å, -1.34 e"]}, "layers_of_cations_from_the_top": {"coordination": [4.8, 6.1, 6.5, 6.5, 6.6, 6.6, 5.2], "bond_A": [2.06, 2.108, 2.135, 2.123, 2.131, 2.128, 2.063], "bader_charge_e": [2.59, 2.66, 2.68, 2.67, 2.67, 2.65, 2.57]}, "spacings_between_them_A": [1.604, 1.928, 1.877, 1.732, 2.043, 1.36], "their_changes_from_the_crystal's_percent": [-11.8, 6.0, 3.2, -4.7, 12.4, -25.2], "each_face's_anions_and_any_foreign_ones_inside": {"top": ["2 O on 2 cations at 1.99 Å, -1.24 e", "3 O on 3 cations at 2.14 Å, -1.31 e"], "bottom": ["1 O on 2 cations at 2.00 Å, -1.25 e", "3 O on 3 cations at 2.14 Å, -1.32 e"]}, "cell_A": [[5.039, 0.0, 0.0], [0.0, 7.304, 0.0], [0.0, 0.0, 26.0]], "fractional_positions": {"O": "0.1323 0.2443 0.7305; 0.4696 0.7191 0.7053; 0.9758 0.8483 0.6988; 0.5637 0.2662 0.6889; 0.9775 0.4895 0.6502; 0.5483 0.9831 0.6285; 0.0804 0.1094 0.6261; 0.4907 0.5211 0.6220; 0.0374 0.7607 0.5838; 0.4688 0.2470 0.5589; 0.9451 0.3589 0.5508; 0.5064 0.7771 0.5479; 0.9566 0.0121 0.5081; 0.5226 0.5052 0.4886; 0.4686 0.0371 0.4825; 0.0512 0.6219 0.4818; 0.0466 0.2795 0.4415; 0.4559 0.7677 0.4184; 0.5321 0.2871 0.4116; 0.9286 0.8745 0.4092; 0.9766 0.5364 0.3609; 0.5115 0.0242 0.3482; 0.4736 0.5390 0.3470; 0.0341 0.1346 0.3441; 0.9809 0.8119 0.2921; 0.4114 0.2770 0.2770; 0.4640 0.7867 0.2757; 0.9007 0.4011 0.2695", "Hf": "0.2960 0.4704 0.6949; 0.7528 0.7431 0.6451; 0.2643 0.9945 0.5618; 0.7265 0.2569 0.4906; 0.2705 0.5087 0.4229; 0.7100 0.7715 0.3490; 0.2601 0.0230 0.2888", "Zr": "0.2697 0.0259 0.6947; 0.7421 0.2647 0.6211; 0.2541 0.5365 0.5561; 0.7296 0.7858 0.4829; 0.2423 0.0464 0.4173; 0.7127 0.3008 0.3341; 0.1959 0.5574 0.2897"}}, "notes_on_the_results": {"doubts": ["By formal charges, the crystal's polarisation and any moved ions leave over 11 μC/cm² on each face. So its energy and stress include those of the field and the changed polarisation throughout it, and aren't its faces' own.", "No barrier towards the lower film was calculated, so this one may only rest on a shoulder on the way there."]}, "run_times": ["a crystal's r²SCAN+rVV10 relaxation in VASP, with steps from PET-MAD, 5 runs (12 to 24 atoms): 246 to 776 s each on 16 vCPUs (AMD EPYC, Intel Xeon).", "a search of the faces with the learned potential PET-MAD, 2 runs (42 atoms): 254 to 428 s each on 16 vCPUs (AMD EPYC).", "a film's r²SCAN+rVV10 relaxation in VASP, with steps from PET-MAD, 4 runs (42 atoms): 361 to 1,238 s each on 16 vCPUs (AMD EPYC, Intel Xeon).", "relaxations with the learned potential PET-MAD, 2 runs (42 atoms): 57 to 75 s each on 8 vCPUs (AMD EPYC).", "a film's single points in VASP, in r²SCAN+rVV10, r²SCAN, PBEsol and the LDA, with Bader's charges by critic2 (42 atoms): 602 s on 16 vCPUs (AMD EPYC).", "a film's one-shot HSE06 single point in VASP, after one in r²SCAN+rVV10 (42 atoms): 504 s on 16 vCPUs (AMD EPYC).", "a film's HSE06 single point in VASP, after one in r²SCAN+rVV10 (42 atoms): 3,034 s on 32 vCPUs (Intel Xeon).", "a crystal's single points in VASP, in r²SCAN+rVV10, r²SCAN, PBEsol and the LDA, with Bader's charges by critic2 (12 atoms): 143 s on 8 vCPUs (Intel Xeon).", "a crystal's one-shot HSE06 single point in VASP, after one in r²SCAN+rVV10, 3 runs (12 atoms): 174 to 288 s each on 8 vCPUs (AMD EPYC).", "a crystal's HSE06 single point in VASP, after one in r²SCAN+rVV10, 3 runs (12 atoms): 929 to 1,161 s each on 32 vCPUs (AMD EPYC).", "a crystal's single points in VASP, in r²SCAN+rVV10, r²SCAN, PBEsol and the LDA, with Bader's charges by critic2, 2 runs (12 atoms): 169 to 322 s each on 16 vCPUs (AMD EPYC)."]}